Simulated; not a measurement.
{"series": "Ir(CH2CHCH2)(CO)2*, on the clean faces of conductors", "what_changes": "the face", "about": "These values are gathered from the members' own records, and the series may have further members that aren't given here. A pair of members is compared in the methods that have both. The methods disagree on it if two put it in opposite orders, each by more than any stated margin, and it's otherwise too close to tell if one is within that margin. Signs are counted likewise. A percentage is null where the mean size is within the margin. Agreement between methods doesn't show that they're right.", "quantities": [{"quantity": "the energy of Ir(solid) + 5 CH4(g) + 2 H2O(g) → Ir(CH2CHCH2)(CO)2* + 9.5 H2(g), in eV", "methods_and_checks": ["Plane-wave PAW DFT. rev-vdW-DF2 made the structures and vibrations, from starts that learned potentials proposed, and r²SCAN+rVV10, optB88-vdW and RPBE are single points on those structures. optB88-vdW is close kin to rev-vdW-DF2, so their agreement shows little, and RPBE has no dispersion, so it binds large fragments too weakly. A star marks what is adsorbed. Each fragment is alone in its cell on a clean face, where a film that grows is crowded and rough. Energies are electronic, with no zero-point energy unless they say so. Against 9 binding energies of H, O and small molecules on Ru, Rh and Ir, derived from measurements, the mean absolute error was 0.33 eV (29% of the mean size) in rev-vdW-DF2, 0.49 (43%) in r²SCAN+rVV10, 0.33 (29%) in optB88-vdW and 0.29 (25%) in RPBE. In rev-vdW-DF2, all of them were too strong. RPBE's error is mostly that of NH₃ and two alkanes, which it binds too weakly or not at all. In rev-vdW-DF2, 7 differences between them of over 0.2 eV (0.61 on average) were 25% off, and 100% had the right sign. So rev-vdW-DF2 missed our pass mark (0.2 eV and 25%, with differences under 50% off and 85% right in sign). Trends between faces are barely tested. No measured case had a halogen, a precursor or a large ligand, or was on Mo or a compound. In all 26 whole reactions that were checked against tabulated enthalpies (of metal halides, carbonyls and RuO₄), all four methods put the way from the gaseous precursor to the film too far uphill, by a mean 1.6 to 1.9 eV a molecule (47% to 57% of the mean size). Their spread doesn't show this error, and how it's shared among the steps is unknown."], "members": [{"member": "Ir(100)", "rev-vdW-DF2": 3.68, "r²SCAN+rVV10": 4.08, "optB88-vdW": 3.53, "RPBE": 5.5}, {"member": "Ir(111)", "rev-vdW-DF2": 4.48, "r²SCAN+rVV10": 4.87, "optB88-vdW": 4.29, "RPBE": 6.15}, {"member": "Ir(211)", "rev-vdW-DF2": 2.99, "r²SCAN+rVV10": 3.32, "optB88-vdW": 2.88, "RPBE": 4.88}, {"member": "IrAl(110)", "rev-vdW-DF2": 4.65, "r²SCAN+rVV10": 5.17, "optB88-vdW": 4.5, "RPBE": 6.15}, {"member": "IrSi(011)", "rev-vdW-DF2": 4.88, "r²SCAN+rVV10": 5.32, "optB88-vdW": 4.73, "RPBE": 6.54}], "agreement": {"margin": 0.05, "all methods but RPBE": {"on_each_member's_sign": {"agree": 5, "disagree": 0}, "on_each_pair's_order": {"agree": 10, "disagree": 0}}, "all methods": {"on_each_member's_sign": {"agree": 5, "disagree": 0}, "on_each_pair's_order": {"agree": 9, "disagree": 0, "too_close_to_tell": 1}}, "r²SCAN+rVV10 against rev-vdW-DF2": {"on_each_member's_sign": {"agree": 5, "disagree": 0}, "on_each_pair's_order": {"agree": 10, "disagree": 0}, "mean_difference": 0.416, "mean_absolute_difference_as_percent_of_the_mean_size": 10.1, "mean_absolute_difference_in_changes_between_members_as_percent_of_their_mean_size": 9.1}, "optB88-vdW against rev-vdW-DF2": {"on_each_member's_sign": {"agree": 5, "disagree": 0}, "on_each_pair's_order": {"agree": 10, "disagree": 0}, "mean_difference": -0.15, "mean_absolute_difference_as_percent_of_the_mean_size": 3.6, "mean_absolute_difference_in_changes_between_members_as_percent_of_their_mean_size": 3.4}, "RPBE against rev-vdW-DF2": {"on_each_member's_sign": {"agree": 5, "disagree": 0}, "on_each_pair's_order": {"agree": 9, "disagree": 0, "too_close_to_tell": 1}, "mean_difference": 1.71, "mean_absolute_difference_as_percent_of_the_mean_size": 41.3, "mean_absolute_difference_in_changes_between_members_as_percent_of_their_mean_size": 19.8}}}]}